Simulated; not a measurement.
{"subject": "Diffusion of one O adatom on Ta(110)", "series": ["Adatoms on Ta(110), in which the adatom changes", "O adatoms on metals' bcc (110) faces, in which the substrate's metal changes"], "substrate": "The cell has Ta₆₄ and one adatom, in 11.41 × 11.41 Å at 109°, and is 22.5 Å high. It was cut from the bcc crystal (a = 3.294 Å in r²SCAN+rVV10), with close-packed rows along x, and its lowest 32 atoms are held. The clean slab was relaxed in each semilocal method, also from one random shake, which found nothing lower by over 0.02 eV. No other reconstruction was tried, whatever the real face does.", "method": {"r²SCAN+rVV10": "Plane-wave PAW in the DFT code, with a cutoff of 570 eV (the middle of a smooth one), 3 × 3 k-points centred on Γ, Gaussian smearing of 0.15 eV extrapolated to zero, and a dipole correction. Sites and saddles were run without spin, unless a test of each found a lower magnetic state. Each site and saddle is converged to 0.03 eV/Å on DFT's own forces, and each saddle's DFT curvature along its path is negative or nearly zero, unless a doubt says otherwise. Forces had an SCF tolerance of 1e-6 eV an atom, which is looser than the default. Each energy had the default, and the program's search for lower electronic states.", "PBEsol": "Converged in the same way at its own lattice constant (-0.4%), with a cutoff of 510 eV. Its points began at r²SCAN+rVV10's, and it had no search of its own for other sites or paths.", "RPBE": "Converged in the same way at its own lattice constant (+1.4%), with a cutoff of 510 eV. Its points began at r²SCAN+rVV10's, and it had no search of its own for other sites or paths.", "search": "The learned potential PET-MAD-S v1.6.0, corrected to this case's 10 r²SCAN+rVV10 points, proposed the structures. From 6 unlike places it found 1 site and traced 3 paths between sites. Exchange with the surface's atoms isn't covered. Every energy here is DFT's, but which sites a saddle joins, and the stability of each point in other directions, rest on that corrected potential.", "left_out": "The energies have no zero-point or thermal part, and no spin–orbit coupling. The cell is neutral, and the surface has no defects but those named."}, "known_errors": ["Against 87 measured barriers on flat faces, mostly of metals, r²SCAN+rVV10's median error is 26% (0.08 eV), more often too high than too low, which misses our mark of 20%. Between cases that share an adatom or a substrate and differ by over 0.1 eV, it has the right order in 169 of 186 pairs, with a mean error of 47% of the mean difference. The measurements have errors too, and those of different laboratories sometimes differ severalfold. On the 67 that all three have, the median errors are 25% in r²SCAN+rVV10, 26% in PBEsol and 19% in RPBE.", "Against 26 measured adsorption energies of metal atoms, nearly all on metals, r²SCAN+rVV10's median error is 26% (0.53 eV; always guessing the measured median gives 15%), and it binds too strongly in 21. That misses our mark of 10%.", "A harder search from other starts, begun on another potential, was made for 24 random cases of this sort. It changed none of 31 barriers by over 0.03 eV, and 2 more had a value in only one of the searches. Rearranged structures are only met by chance, and it met one over 0.1 eV below the usual search's lowest in 1 of those cases. In one its lowest site was 1.6 eV (20%) higher.", "In 15 random cases on flat metals, two more layers with a finer k-mesh and more vacuum changed barriers by a mean of 0.01 eV (2% of their mean size) and at most 0.03 eV, and adsorption energies by a mean of 0.04 eV (1% or less of their mean size) and at most 0.14 eV. In 1 case the larger cell gave no barrier. In one more the two cells' lowest sites were unlike structures, 2.8 eV apart.", "In 11 random cases on flat metals, a wider cell changed barriers by a mean of 0.01 eV (3% of their mean size) and at most 0.07 eV, and adsorption energies by a mean of 0.04 eV (1% of their mean size) and at most 0.11 eV. In one more the two cells' lowest sites were unlike structures, 1.1 eV apart."], "meanings": "An adsorption energy is from the clean slab and the free atom, and is negative where the atom binds. A barrier for hopping is the highest saddle on the lowest route that was found from the adatom's lowest site to a copy of it, less that site's energy. A structure counts as rearranged, and not as a site, if an atom of the slab has left its place, or if the adatom lies over 2 Å below where it would touch the slab from above (by covalent radii).", "energies_eV": {"barrier for hopping, in the easiest direction": {"r²SCAN+rVV10": 0.594, "PBEsol": 0.548, "RPBE": 0.449}, "adsorption energy": {"r²SCAN+rVV10": -8.291, "PBEsol": -8.52, "RPBE": -7.621}}, "agreement_between_methods": ["The barrier for hopping spans 0.145 eV among these 3 methods, or 27% of their mean size.", "The adsorption energy spans 0.899 eV among these 3 methods, or 11% of their mean size.", "They agree on the sign of each energy that more than one of them gives."], "rates_per_second": {"about": "At 25, 100, 250 and 400 °C, for crossing one copy of that saddle from the site that its barrier counts from, by transition-state theory with no tunnelling or recrossing. Every method takes r²SCAN+rVV10's prefactors, which treat the adatom alone, on a held slab, as a quantum harmonic oscillator. The prefactors haven't been checked against measurements, and an error of 0.1 eV in a barrier changes a rate 49-fold at 25 °C and 5.6-fold at 400 °C.", "hopping, in the easiest direction": {"prefactor": "6.9e12, 7.0e12, 7.1e12, 7.1e12 (from vibrations of 10.4, 12.2 and 14.4 THz at the site, and 15.5 and 16.4 THz across the saddle)", "r²SCAN+rVV10": "6.3e2, 6.7e4, 1.3e7, 2.5e8", "PBEsol": "3.8e3, 2.8e5, 3.7e7, 5.6e8", "RPBE": "1.8e5, 6.0e6, 3.4e8, 3.1e9", "fastest_over_slowest": "2.8e2, 91, 25, 12"}}, "routes_in_r²SCAN+rVV10": {"barrier for hopping, in the easiest direction": "Routes of this height span the whole plane. On the corrected potential one of them has 2 moves, of 1.6 and 1.8 Å, and advances by (2.9, 0.0) Å."}, "sites_and_saddles_in_r²SCAN+rVV10": {"lowest site": {"place": "a threefold site", "nearest_neighbours_A": "2 Ta at 2.03, 1 Ta at 2.07", "height_over_the_clean_slab's_outermost_atom_A": 1.12, "most_displaced_atom_of_the_slab": "Ta, by 0.27 Å", "adatom's_Bader_charge_e": -1.27, "adatom's_Hirshfeld_moment_muB": 0.0, "change_in_the_work_function_eV": -0.13, "atoms_around_the_adatom_A": "O 0.00 0.00 0.00; Ta -1.51 -0.87 -1.04; Ta 0.32 1.71 -1.04; Ta 1.47 -1.04 -1.02; Ta -2.62 1.86 -1.15; Ta -0.63 0.45 -3.35; Ta 3.20 1.78 -1.14; Ta -0.61 -3.61 -1.14; Ta 0.33 -2.24 -3.31; Ta 2.23 0.43 -3.31"}, "saddle of the hop": {"energy_over_the_lowest_site_eV": 0.594, "place": "a short bridge", "nearest_neighbours_A": "2 Ta at 1.94", "height_over_the_clean_slab's_outermost_atom_A": 1.29, "most_displaced_atom_of_the_slab": "Ta, by 0.14 Å", "adatom's_Bader_charge_e": -1.21, "adatom's_Hirshfeld_moment_muB": 0.0, "change_in_the_work_function_eV": -0.07, "adatom's_rough_share_of_the_motion_along_the_path": 0.92, "atoms_around_the_adatom_A": "O 0.00 0.00 0.00; Ta -1.53 0.05 -1.20; Ta 1.53 -0.04 -1.20; Ta 0.41 2.75 -1.28; Ta -0.41 -2.75 -1.28; Ta 0.48 -1.34 -3.48; Ta -0.48 1.34 -3.48; Ta -2.45 2.74 -1.29; Ta 2.45 -2.74 -1.29"}}, "clean_surface": {"work_function_eV": {"r²SCAN+rVV10": 4.99, "PBEsol": 4.88, "RPBE": 4.65}, "top_layer's_d_band_centre_from_the_Fermi_level_eV": {"r²SCAN+rVV10": {"Ta": 1.23}}}, "free_atom": {"moment_muB": {"r²SCAN+rVV10": 2.0, "PBEsol": 2.0, "RPBE": 2.0}}, "run_times": ["r²SCAN+rVV10 relaxation of a bulk metal in the DFT code (1 atoms): 12 s on 8 vCPUs (AMD EPYC).", "r²SCAN+rVV10 relaxation of a clean slab (64 atoms): 846 s on 16 vCPUs (AMD EPYC).", "search for sites and paths on the learned potential PET-MAD-S v1.6.0 (65 atoms): 95 s on 8 vCPUs (AMD EPYC).", "r²SCAN+rVV10 single points that steer the search in the DFT code, 2 runs (65 atoms): 118 to 394 s each on 16 vCPUs (AMD EPYC, Intel Xeon).", "search for sites and paths on the learned potential PET-MAD-S v1.6.0, corrected to the DFT points so far, 3 runs (65 atoms): 95 to 179 s each on 8 vCPUs (AMD EPYC).", "convergence of a site or saddle in the DFT code, with no result as it ran out of memory, 2 runs: 1,971 to 2,418 s each on 16 vCPUs (Intel Xeon, Intel Xeon 6975P-C).", "r²SCAN+rVV10 points that settle a minimum, and its search for lower states, in the DFT code (65 atoms): 2,183 s on 32 vCPUs (AMD EPYC 9755).", "r²SCAN+rVV10 points that settle a saddle, and its search for lower states, in the DFT code (65 atoms): 2,791 s on 32 vCPUs (AMD EPYC 9755).", "r²SCAN+rVV10 single point of a clean slab, with the search for lower states, in the DFT code (64 atoms): 2,368 s on 16 vCPUs (AMD EPYC).", "r²SCAN+rVV10 states of a free atom in the DFT code (1 atoms): 51 s on 8 vCPUs (AMD EPYC).", "r²SCAN+rVV10 single points for the adatom's vibrations in the DFT code, 2 runs (65 atoms): 757 to 991 s each on 16 vCPUs (AMD EPYC, Intel Xeon).", "PBEsol relaxation of a bulk metal in the DFT code (1 atoms): 8 s on 8 vCPUs (AMD EPYC).", "PBEsol relaxation of a clean slab, 2 runs (64 atoms): 30 to 420 s each on 16 vCPUs (AMD EPYC).", "PBEsol single point of a clean slab, with the search for lower states, in the DFT code (64 atoms): 828 s on 16 vCPUs (Intel Xeon).", "PBEsol states of a free atom in the DFT code (1 atoms): 16 s on 8 vCPUs (AMD EPYC).", "PBEsol points that settle a minimum, and its search for lower states, in the DFT code (65 atoms): 1,220 s on 16 vCPUs (Intel Xeon Platinum 8488C).", "PBEsol points that settle a saddle, and its search for lower states, in the DFT code (65 atoms): 1,009 s on 16 vCPUs (Intel Xeon 6975P-C).", "RPBE relaxation of a bulk metal in the DFT code (1 atoms): 9 s on 8 vCPUs (AMD EPYC).", "RPBE relaxation of a clean slab, 2 runs (64 atoms): 38 to 529 s each on 16 vCPUs (AMD EPYC).", "RPBE single point of a clean slab, with the search for lower states, in the DFT code (64 atoms): 728 s on 16 vCPUs (Intel Xeon).", "RPBE states of a free atom in the DFT code (1 atoms): 16 s on 8 vCPUs (AMD EPYC).", "RPBE points that settle a minimum, and its search for lower states, in the DFT code (65 atoms): 1,222 s on 16 vCPUs (Intel Xeon 6975P-C).", "RPBE points that settle a saddle, and its search for lower states, in the DFT code (65 atoms): 1,698 s on 16 vCPUs (Intel Xeon)."]}